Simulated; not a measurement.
{"formula": "Ca3AuIn2", "space_group": "P4/mmm", "property": "Bader charges", "method": {"name": "r²SCAN, with Bader's analysis of the density", "program": "our DFT code", "known_error": "In our tests on over 100 crystals, our DFT code's and VASP's mean charges of an element differed by 0.01 e in the median, and by about 0.3 e at most, in perchlorates, where our DFT code's match a calculation with all the electrons."}, "notes": ["Sites are numbered by element in the order of the structure's list, and are given only where an element's atoms differ by 0.05 e or more.", "A Bader charge is not an oxidation state: in a salt it's usually smaller, and in an alloy it also counts how the atoms share the space.", "Our own script averages the atoms' charges, and gives any maximum of the density on a bond between two like atoms of a non-metal or metalloid to those atoms.", "Electrons between the atoms, as in an electride, count as an atom's unless the density has a maximum there.", "The values leave out spin–orbit coupling."], "structure": {"cell": {"a": 3.7, "c": 11.658}, "sites": [["Ca", "1a", 0, 0, 0], ["Ca", "2g", 0, 0, 0.3499], ["Au", "1d", 0.5, 0.5, 0.5], ["In", "2h", 0.5, 0.5, 0.172]], "relaxed_in": "r²SCAN", "starting_structure": "a calculated one from the Alexandria database"}, "values": {"mean_charges_e": {"Ca": 1.33, "Au": -1.56, "In": -1.22}, "charges_of_unlike_sites_e": {"Ca1": 1.29, "Ca2": 1.35}, "mean_basin_volumes_Å3": {"Ca": 15.0, "Au": 35.9, "In": 39.5}}, "ground_state": {"method": "r²SCAN", "program": "our DFT code", "energy_above_hull_meV_per_atom": 27, "magnetic_order": "none"}, "run_times": {"this_property": ["Our DFT code, r²SCAN single point with Bader charges (6 atoms, 588 k-points): 15 s on 4 vCPUs (AMD EPYC)."]}}